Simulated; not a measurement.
{"formula": "Ca3(BO3)2", "space_group": "Pnnm", "property": "orbital make-up of the electronic states", "method": {"name": "r²SCAN, with Löwdin's projections of the states", "program": "our DFT code", "known_error": "In our tests on 61 crystals, our DFT code and VASP agreed within 0.05 eV on a centre and 1 point on a share nine times in ten, but another choice of orbitals often changes a share by 10 to 60% of itself, and typically moves a centre by 0.1 eV, or by 0.3 for an early metal's d and 0.7 for a metal's p."}, "notes": ["Our DFT code projects the states on free atoms' orbitals, made orthogonal by Löwdin's method, and our own script averages over energy, so counts and shares are approximate.", "A shell's centre is the mean energy of the middle 80% of its filled states, over all its element's atoms, and its marks are the means around their 10% and 90% points. Its count includes its share of the bonds, so a formally empty shell has one too.", "What a shell has below the lowest energy that is counted, as in the 2s bands of N, O and F, is left out, so its count can be short.", "Energies are from the valence-band top, and states are counted down to −12 eV. A shell may have gaps between its marks, so its centre is a mean and needn't be a level. Weight in a distant band can pull a mark far out, and the centre too.", "The shares of the highest filled and the lowest empty state are means over any states that are degenerate with them. Those within 0.3 eV can differ, since a flatter band nearby can outweigh that state.", "The empty d shell of Ca is projected on for the shares, and not for the counts.", "The d shell of Ca is wide enough to take in part of the neighbours' states, so its weight in the filled states can be too high.", "The remaining notes are on the crystal's structure and ground state.", "The gap in r²SCAN is typically 20 to 30% too narrow, by our tests."], "caution": "Some of these results are doubtful; see the notes after them.", "structure": {"cell": {"a": 4.832, "b": 6.105, "c": 9.224}, "sites": [["Ca", "2a", 0, 0, 0], ["Ca", "4f", 0, 0.5, 0.1875], ["B", "4g", 0.4628, 0.2595, 0], ["O", "4g", 0.2613, 0.6843, 0], ["O", "8h", 0.1794, 0.7195, 0.3714]], "relaxed_in": "r²SCAN", "starting_structure": "a guess, made by putting other elements into another crystal's structure, and relaxing or resizing it with learned potentials"}, "values": {"filled_shells": {"B 2p": {"electrons_per_atom": 1.0, "centre_eV": -4.02, "lower_mark_eV": -4.6, "upper_mark_eV": -2.8}, "O 2p": {"electrons_per_atom": 5.1, "centre_eV": -2.28, "lower_mark_eV": -4.9, "upper_mark_eV": -0.5}}, "shares_within_0.3_eV_of_the_valence_band_top_percent": {"O 2p": 95, "Ca 3d": 4, "the rest": 1}, "shares_within_0.3_eV_of_the_conduction_band_bottom_percent": {"Ca 3d": 23, "O 2p": 3, "the rest": 74}, "shares_of_the_highest_filled_state_percent": {"O 2p": 98, "the rest": 2}, "shares_of_the_lowest_empty_state_percent": {"Ca 3d": 20, "O 2p": 1, "the rest": 79}}, "ground_state": {"method": "r²SCAN", "program": "our DFT code", "energy_above_hull_meV_per_atom": 28, "magnetic_order": "none"}, "notes_on_the_results": {"notes": ["The rest of the states lies in shells that aren't named, such as most elements' outer s, or in no orbital, as between the atoms. At the conduction-band bottom it is so large that the named shells are a poor description. Most metals' empty p shells aren't projected on, so their neighbours' counts and shares take in part of that weight.", "The remaining notes are on the crystal's structure and ground state.", "The crystal lies 28 meV per atom above another structure of this formula, a measured one (COD 9007607) in space group R-3c."]}, "run_times": {"this_property": ["Our DFT code, r²SCAN single point with density of states, 2 runs (22 atoms, 60 k-points, 648-point k-mesh for the density of states): 23 to 26 s each on 16 vCPUs (AMD EPYC).", "Of these, the runs added for the analysis of the shells (methods run: r²SCAN) used 6.9 vCPU-minutes.", "Of these, the runs added for the analysis of the band edges (methods run: r²SCAN) used 6.1 vCPU-minutes.", "A calculation may also rest on runs that weren't added for it."]}}